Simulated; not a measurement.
{"formula": "CrTe2", "space_group": "P-3m1", "property": "electric field gradients and quadrupole couplings", "method": {"name": "r²SCAN+rVV10", "program": "dft", "known_error": "In our tests on 74 crystals, none a known magnet or with a U, 83 quadrupole couplings lay typically 10% from the measured ones, but small ones can be far off, and in four salts with nearly degenerate d orbitals Fe's Mössbauer splittings were mostly 1.6 to 3 times too large."}, "notes": ["The gradients are for atoms at rest. Vzz is the tensor's principal value of largest size. A coupling is the size of eQVzz/h, for the isotope's tabulated quadrupole moment Q (Stone, IAEA, INDC(NDS)-0833, 2021).", "Spin–orbit coupling is left out, which can move the gradients at and beside Te. In our tests it moved some heavy elements' by next to nothing, and Bi's in Bi₂Se₃ by over half.", "The gradients are those of the magnetic state, whose order, uneven filling of the orbitals or slight distortion can give a site a gradient or an asymmetry that the structure's symmetry forbids. Where it makes a site's atoms differ, the largest is given. An NQR line leaves out the hyperfine field of that order, which would split it.", "The remaining notes are on the crystal's structure and ground state.", "r²SCAN+rVV10 can give a metal moments that are too large, or that the real one lacks, and can choose the wrong order.", "r²SCAN's large moments on Cr made several metals' volumes over 5% too large in our tests."], "caution": "Some of these results are doubtful; see the notes after them.", "structure": {"cell": {"a": 3.837, "c": 6.116}, "sites": [["Cr", "1a", 0, 0, 0], ["Te", "2d", "1/3", "2/3", 0.2517]], "relaxed_in": "r²SCAN+rVV10", "starting_structure": "a calculated one from the Materials Project"}, "values": {"sites": {"Cr": {"Vzz_1e21_V_per_m2": -0.35, "asymmetry": 0.0, "Vzz_axis": "along c", "isotope": "53Cr", "quadrupole_coupling_size_MHz": 1.29, "highest_NQR_line_MHz": 0.643}, "Te": {"Vzz_1e21_V_per_m2": -3.56, "asymmetry": 0.0}}}, "ground_state": {"method": "r²SCAN+rVV10", "program": "dft", "energy_above_hull_meV_per_atom": 18, "magnetic_order": "ferromagnetic", "kind_of_order_is_decided_in_this_method": false}, "notes_on_the_results": {"notes": ["By Löwdin's projections, Cr's d orbitals hold 4.96 electrons, and dxy + dx²−y² − (dxz + dyz)/2 − dz² is +0.02, with z along the axis of Vzz. These counts move charge from anions to cations, so they compare only between sites with like neighbours, and to about 0.03 electron. A positive imbalance makes Vzz more positive, but uneven p orbitals, which aren't counted, often outweigh it.", "At Te, a coarser mesh of k-points may change the gradient by up to a quarter, or by 0.04 × 10²¹ V/m² where it is small.", "The remaining notes are on the crystal's structure and ground state.", "The magnetic order is undecided, since the lowest states are too close to rank with confidence."]}, "run_times": {"this_property": ["r²SCAN+rVV10 single point with electric field gradients, 2 runs (3 atoms, spin-polarised): 54 s (6,174 k-points) and 69 s (15,138 k-points) on 16 vCPUs (Intel Xeon).", "r²SCAN+rVV10 single point (3 atoms, 3,468 k-points, spin-polarised): 46 s on 16 vCPUs (Intel Xeon).", "Together these used 45 vCPU-minutes."]}}